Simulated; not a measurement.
{"series": "Planar faults in zinc-blende CdTe", "what_changes": "the fault or slip", "about": "These values are gathered from the members' own records, and the series may have further members that aren't given here. A pair of members is compared in the methods that have both. The methods disagree on it if two put it in opposite orders, each by more than any stated margin, and it's otherwise too close to tell if one is within that margin. Signs are counted likewise. A percentage is null where the mean size is within the margin. Agreement between methods doesn't show that they're right.", "quantities": [{"quantity": "the fault's energy, in mJ/m²", "methods_and_checks": [{"for": ["antiphase boundary on (1 1 0)", "shifted antiphase boundary on (1 1 0)"], "about": "r²SCAN relaxed a member in the DFT code, with plane waves and PAW, and any other functional is a single point on that structure, scaled to its own volume but for HSE06 and TASK. Boundaries of this sort haven't been checked against measurements."}, {"for": ["coherent twin boundary on (1 1 1)", "extrinsic stacking fault on (1 1 1)", "inclusion of four hexagonally stacked layers on (1 1 1)", "intrinsic stacking fault on (1 1 1)", "twin lamella three spacings thick on (1 1 1)"], "about": "r²SCAN relaxed a member in the DFT code, with plane waves and PAW, and any other functional is a single point on that structure, scaled to its own volume but for HSE06 and TASK. Against measured intrinsic, I2 and single Shockley faults in 20 semiconductors, the median error was 10% (6 mJ/m²) in r²SCAN, 11% in HSE06, 18% in PBEsol and 29% in LDA. r²SCAN missed by a factor of 1.7 to 4.6 in ZnO, where it was low, and in GaN, InN, BeO, ZnS and ZnSe, where it was high. Other stackings' energies weren't checked."}], "members": [{"member": "antiphase boundary on (1 1 0)", "note": "This boundary is only metastable. In the neutral, unstrained crystal its r²SCAN energy exceeds that of two free faces on its plane.", "r2SCAN": 977.0, "HSE06": 1001.0, "PBEsol": 891.0, "LDA": 923.0}, {"member": "coherent twin boundary on (1 1 1)", "r2SCAN": 4.6, "HSE06": 4.6, "PBEsol": 5.9, "LDA": 7.1}, {"member": "extrinsic stacking fault on (1 1 1)", "r2SCAN": 9.2, "HSE06": 9.2, "PBEsol": 11.8, "LDA": 14.3}, {"member": "inclusion of four hexagonally stacked layers on (1 1 1)", "r2SCAN": 18.7, "HSE06": 18.6, "PBEsol": 23.9, "LDA": 29.2}, {"member": "intrinsic stacking fault on (1 1 1)", "r2SCAN": 9.3, "HSE06": 9.2, "PBEsol": 11.8, "LDA": 14.4}, {"member": "shifted antiphase boundary on (1 1 0)", "r2SCAN": 261.0, "HSE06": 266.0, "PBEsol": 268.0, "LDA": 309.0}, {"member": "twin lamella three spacings thick on (1 1 1)", "r2SCAN": 9.2, "HSE06": 9.1, "PBEsol": 11.7, "LDA": 14.2}], "agreement": {"margin": 2.0, "all methods": {"on_each_member's_sign": {"agree": 7, "disagree": 0}, "on_each_pair's_order": {"agree": 18, "disagree": 0, "too_close_to_tell": 3}}, "HSE06 against r2SCAN": {"on_each_member's_sign": {"agree": 7, "disagree": 0}, "on_each_pair's_order": {"agree": 18, "disagree": 0, "too_close_to_tell": 3}, "mean_difference": 4.1, "mean_absolute_difference_as_percent_of_the_mean_size": 2.3, "mean_absolute_difference_in_changes_between_members_as_percent_of_their_mean_size": 2.4}, "PBEsol against r2SCAN": {"on_each_member's_sign": {"agree": 7, "disagree": 0}, "on_each_pair's_order": {"agree": 18, "disagree": 0, "too_close_to_tell": 3}, "mean_difference": -9.27, "mean_absolute_difference_as_percent_of_the_mean_size": 8.3, "mean_absolute_difference_in_changes_between_members_as_percent_of_their_mean_size": 8.4}, "LDA against r2SCAN": {"on_each_member's_sign": {"agree": 7, "disagree": 0}, "on_each_pair's_order": {"agree": 18, "disagree": 0, "too_close_to_tell": 3}, "mean_difference": 3.17, "mean_absolute_difference_as_percent_of_the_mean_size": 10.1, "mean_absolute_difference_in_changes_between_members_as_percent_of_their_mean_size": 9.4}}}, {"quantity": "the narrowing of the gap in the repeated cell, in eV", "methods_and_checks": ["Repeating the fault confines an edge that it doesn't bind, which lessens a narrowing or makes it negative. A lone fault has no such part. r²SCAN relaxed a member in the DFT code, with plane waves and PAW, and any other functional is a single point on that structure, scaled to its own volume but for HSE06 and TASK. Against 12 measured falls of an exciton's energy at stacking faults, HSE06's narrowing had a median error of 23% (0.03 eV). It was within 15% for six of seven faults in 4H-SiC and 78% too large for the (4,1) fault, and 31 to 52% too small in GaN, ZnO and GaAs. Other boundaries' levels weren't checked. Cells half as long again moved five narrowings by 0.02 eV (14%) on average, and more than doubled 3C-SiC's, which is polar."], "members": [{"member": "antiphase boundary on (1 1 0)", "note": "This boundary is only metastable. In the neutral, unstrained crystal its r²SCAN energy exceeds that of two free faces on its plane.", "HSE06": 0.677, "r2SCAN": 0.652, "TASK": 0.95}, {"member": "coherent twin boundary on (1 1 1)", "HSE06": -0.004, "r2SCAN": -0.004, "TASK": -0.005}, {"member": "extrinsic stacking fault on (1 1 1)", "HSE06": -0.005, "r2SCAN": -0.005, "TASK": -0.006}, {"member": "inclusion of four hexagonally stacked layers on (1 1 1)", "HSE06": -0.005, "r2SCAN": -0.006, "TASK": -0.005}, {"member": "intrinsic stacking fault on (1 1 1)", "HSE06": -0.004, "r2SCAN": -0.004, "TASK": -0.005}, {"member": "shifted antiphase boundary on (1 1 0)", "HSE06": 0.026, "r2SCAN": 0.016, "TASK": 0.037}, {"member": "twin lamella three spacings thick on (1 1 1)", "HSE06": -0.005, "r2SCAN": -0.004, "TASK": -0.005}], "agreement": {"margin": 0.01, "all methods": {"on_each_member's_sign": {"agree": 2, "disagree": 0, "too_close_to_tell": 5}, "on_each_pair's_order": {"agree": 11, "disagree": 0, "too_close_to_tell": 10}}, "r2SCAN against HSE06": {"on_each_member's_sign": {"agree": 2, "disagree": 0, "too_close_to_tell": 5}, "on_each_pair's_order": {"agree": 11, "disagree": 0, "too_close_to_tell": 10}, "mean_difference": -0.005, "mean_absolute_difference_as_percent_of_the_mean_size": 5.1, "mean_absolute_difference_in_changes_between_members_as_percent_of_their_mean_size": 4.7}, "TASK against HSE06": {"on_each_member's_sign": {"agree": 2, "disagree": 0, "too_close_to_tell": 5}, "on_each_pair's_order": {"agree": 11, "disagree": 0, "too_close_to_tell": 10}, "mean_difference": 0.0401, "mean_absolute_difference_as_percent_of_the_mean_size": 39.5, "mean_absolute_difference_in_changes_between_members_as_percent_of_their_mean_size": 40.2}}}]}